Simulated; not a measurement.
{"formula": "CuBeF5", "space_group": "C2/c", "property": "refractive index and optical absorption", "method": {"name": "r²SCAN by independent particles, moved to HSE06's gap, without excitons, local fields, phonons or spin–orbit coupling", "program": "dft", "known_error": "We have no test on magnets, and in our tests on 54 other crystals with direct gaps over 1.2 eV, it missed the refractive index measured below the gap by 3% on average."}, "notes": ["In a magnet one shift for all transitions is crude, and those within an ion's own shell, which colour many such crystals, are missing.", "The onsets share the error of HSE06's gap. In our tests on 44 magnetic insulators of 3d metals, HSE06 missed the measured gap, mostly an edge of absorption, by 0.7 eV on average, and was usually too wide.", "Coordinates of k are in the reciprocal axes of the conventional cell.", "The remaining notes are on the crystal's structure and ground state.", "r²SCAN can choose the wrong magnetic order, or give one to a crystal that really has none."], "caution": "The crystal's structure or ground state is in some doubt; see the notes after the results.", "structure": {"cell": {"a": 7.199, "b": 6.992, "c": 7.115, "beta": 119.79}, "sites": [["Cu", "4c", 0.25, 0.25, 0], ["Be", "4e", 0, 0.1327, 0.25], ["F", "4e", 0, 0.6701, 0.25], ["F", "8f", 0.1088, 0.2685, 0.1611], ["F", "8f", 0.1686, 0.0083, 0.4383]], "relaxed_in": "r²SCAN", "starting_structure": "a calculated one from the Alexandria database"}, "values": {"refractive_index_at_long_wavelengths": 1.67, "electronic_permittivity": 2.8, "refractive_index_at_589_nm": 1.74, "refractive_index_at_589_nm_by_polarisation": {"along b": 1.65, "at 28° from c": 1.72, "at 58° from a": 1.85}, "birefringence_at_long_wavelengths": 0.153, "birefringence_at_589_nm": 0.204, "abbe_number": 12, "onset_of_direct_absorption_at_1_per_μm_eV": 3.9, "onset_above_band_gap_eV": 0.0, "onset_of_direct_absorption_at_10_per_μm_eV": 3.96, "direct_absorption_at_589_nm_per_μm": 0, "efficiency_of_an_ideal_solar_cell_0.5_μm_thick_by_direct_absorption_percent": 0.1}, "ground_state": {"method": "r²SCAN", "program": "dft", "energy_above_hull_meV_per_atom": 30, "magnetic_order": "antiferromagnetic"}, "notes_on_the_results": {"notes": ["Every transition is moved up by 1.87 eV, which makes the least direct gap 3.90 eV, as in HSE06. That is also its band gap.", "The transition across r²SCAN's least direct gap, at the zone-boundary point k = (0, 0, 0.5), is weak: its Kane energy 2|p|²/m is 0.25 eV, as a mean over polarisations. No transition at that point up to 3.0 eV higher has a mean Kane energy of 1 eV. But absorption is strong just above that gap, so the transition across the least direct gap doesn't describe the edge.", "The polarisations' onsets lie close together: their spread, from where one reaches 1 per μm to where all do, is 0.08 eV.", "Up to 11 eV, the mean ε₂, smoothed by 0.1 eV, has peaks of 5.5 at 4.1 eV, 4.1 at 4.7 eV and 2.4 at 7.2 eV.", "The remaining notes are on the crystal's structure and ground state.", "Without a U, the gap in r²SCAN of a compound with moments on an open d shell can be several times too narrow."]}, "run_times": {"this_property": ["HSE06 single point with band energies (14 atoms, 45 k-points, bands at 5 k-points, spin-polarised): 32 s on 16 vCPUs (Intel Xeon).", "r²SCAN single point with independent-particle optics (14 atoms, 243 k-points, 93 bands, k·p interpolation between the k-points, spin-polarised): 37 s on 16 vCPUs (Intel Xeon).", "r²SCAN single point with independent-particle optics (14 atoms, 243 k-points, 1 k-point for the optics, 20 empty bands, spin-polarised): 43 s on 16 vCPUs (Intel Xeon).", "Together these used 30 vCPU-minutes."]}}